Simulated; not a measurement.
{"material": "amorphous SiO₂/largely crystalline HfO₂ with an oxide layer of 75% Mg and 25% Y", "family": "dipole layers between amorphous silica and largely crystalline hafnia", "design": {"dopant": "Mg", "codopant": "Y", "share": 25}, "added_cations_1e14_per_cm2": {"Mg": 5.44, "Y": 1.81}, "method": "Learned potentials made this structure. NEP89 quenched the two films, and PET-MAD relaxed them, and then, with every mass set to 25 u, melted the middle of the stack at 5000 K, held it at 3200 K for 4.5 ps, cooled it to 1400 K in 9 ps and then to 100 K, and relaxed it. r²SCAN at 500 eV (PAW, Γ point, dipole correction) then relaxed it for up to 12 steps, towards 0.12 eV/Å. Atoms tagged 0 stayed where the potentials put them, and those tagged 2 moved as one body. The undoped stacks' and crystalline oxides' values were calculated beforehand in the DFT code, with the same PAW files. A threshold shift is the vacuum step of a blank, which is the same stack with a layer of HfO₂, less this stack's.", "check_against_measurements": "This method missed its check: for six elements, differences between mean shifts were 0.32 V off, where 0.25 was allowed and predicting no change gives 0.44. That supports a large change's direction, and not its size. The other quantities are unchecked. Measured with Y alone, in other stacks: −0.14 V for 0.1 nm of its oxide, and −0.22 V for 0.7 nm (Zheng et al., IEEE Transactions on Electron Devices, 2022).", "limits": "There is no silicon channel, gate metal or fixed charge, and the layer was put at the interface by hand. The potentials have no explicit long-range electrostatics. PET-MAD's energies favour large dipoles more than r²SCAN's do, so it probably exaggerates differences between layers. The slab's free faces can set its gap. The melt's height is fixed by an assumed volume for each oxide, which the added thickness mostly repeats.", "note": "This is one small glass. Its step scatters from glass to glass by 0.6 to 1.2 V, depending on the layer, so only the mean of many is a prediction. A state's shares are as the DFT code divides it among the atoms, and another division would give other shares.", "zero_of_the_shifts": "The blank only adds HfO₂ to HfO₂, which should shift nothing, yet its vacuum step lies 0.26 ± 0.05 V from that of the stack with no layer, for an unknown cause. So the zero of these shifts is unsure by about that much, and those from the blank were mostly more negative than the measured ones.", "threshold_shift_of_all_cells_V": {"mean": -0.3, "standard_error": 0.068, "cells": 128, "mean_from_the_stack_with_no_layer": -0.035}, "r2SCAN": {"vacuum_step_hafnia_less_silica_eV": -0.847, "slab_gap_eV": 4.391, "highest_filled_state_shares": {"O": 0.95, "Si": 0.02, "Hf": 0.03, "Y": 0.0, "Mg": 0.01}, "lowest_empty_state_shares": {"O": 0.41, "Si": 0.0, "Hf": 0.58, "Y": 0.0, "Mg": 0.01}, "threshold_shift_V": -0.678, "largest_force_left_eV_per_angstrom": 1.714, "dopants": {"Mg": {"effective_coordination_number": 4.02, "oxygen_bond_angstrom": 1.996, "share_of_its_oxygens_on_Si": 0.6, "share_of_its_oxygens_on_Hf": 0.45}, "Y": {"effective_coordination_number": 5.54, "oxygen_bond_angstrom": 2.281, "share_of_its_oxygens_on_Si": 0.5, "share_of_its_oxygens_on_Hf": 0.58}}, "Si_O_Si_bridges": 42, "oxygens_on_one_Si": 13, "O_O_bonds": 0}, "structure_from_the_learned_potentials": {"cell_angstrom": [10.5, 10.5, 28.0], "elements": "O Si Si O O O Si O O O O Si O Si Si O Si Si O O O Si Si O O O O O O O O O Si O O O Si Si O O O Si O O O O Si O Si O Si O O O O Si O O Si Si O O Si Si O O Si O Si O O O Hf O O Hf O O Hf O O O Hf Hf Hf O O Hf O O Hf O O Hf O O O Hf O O O O O O Hf Hf O O O O O O O O O O O Hf Hf O O O O O O Hf Hf O O Hf O O Hf Hf Hf O O O O Hf O Hf Hf Hf O O O Y O O O O Y Mg Mg Mg Mg O O Mg Mg", "tags": "11011110011110101111101110110111100101000000001100000110011111001001000012212211222112212211122211111112211121121222122111212212221122222111122111111111111111111", "positions_angstrom": [[1.676, 2.712, 9.596], [1.737, 8.055, 9.344], [0.545, 3.571, 8.788], [10.342, 5.747, 11.89], [10.105, 4.174, 9.963], [8.368, 3.534, 12.004], [4.366, 0.931, 11.894], [4.433, 6.752, 5.202], [5.133, 9.379, 5.698], [9.715, 10.082, 10.816], [4.82, 5.491, 9.479], [9.762, 6.895, 10.902], [9.23, 9.246, 16.607], [8.955, 9.348, 6.838], [4.072, 8.667, 11.008], [5.259, 4.156, 5.258], [0.094, 5.765, 13.509], [9.356, 9.55, 12.338], [1.693, 8.971, 16.823], [5.124, 1.003, 10.436], [7.25, 6.009, 11.941], [8.358, 6.497, 8.092], [9.179, 0.248, 15.913], [5.62, 4.079, 12.315], [2.645, 4.18, 11.703], [4.256, 7.725, 7.639], [8.806, 6.553, 9.639], [9.111, 7.93, 11.981], [6.817, 6.023, 8.015], [4.247, 9.789, 12.193], [0.018, 9.692, 13.428], [7.854, 9.906, 12.839], [5.793, 10.404, 9.43], [9.848, 2.943, 7.814], [9.446, 10.3, 8.052], [3.971, 7.264, 11.813], [4.066, 5.213, 5.636], [1.937, 2.825, 11.255], [5.896, 3.523, 7.668], [5.955, 1.586, 5.742], [10.474, 4.151, 5.525], [6.244, 3.152, 6.122], [1.408, 8.662, 7.875], [2.59, 8.597, 5.634], [10.284, 9.016, 5.913], [8.441, 7.936, 7.412], [7.043, 4.483, 11.614], [9.036, 1.841, 10.016], [6.064, 0.06, 6.356], [7.864, 3.404, 5.935], [1.165, 8.214, 6.342], [2.559, 4.74, 5.188], [1.379, 4.453, 7.691], [7.381, 10.372, 9.562], [0.406, 2.576, 11.847], [1.242, 4.994, 6.14], [0.971, 6.608, 6.171], [2.523, 6.616, 9.224], [9.57, 3.016, 11.015], [8.942, 0.281, 9.578], [5.279, 8.925, 9.947], [6.917, 4.153, 9.992], [9.262, 3.897, 6.6], [3.867, 6.323, 8.428], [2.704, 9.027, 10.194], [5.434, 0.229, 7.856], [4.122, 8.143, 6.041], [0.467, 7.701, 10.208], [6.134, 4.733, 8.729], [9.126, 5.378, 7.242], [7.634, 10.082, 6.199], [3.843, 5.244, 7.235], [3.663, 2.452, 17.158], [5.484, 7.693, 20.995], [5.482, 10.417, 20.802], [0.304, 2.394, 17.506], [8.983, 7.693, 20.994], [7.235, 5.207, 22.757], [0.211, 7.66, 17.46], [5.528, 6.729, 17.191], [8.986, 10.416, 20.802], [0.232, 2.766, 22.807], [8.983, 3.914, 22.384], [8.907, 5.061, 18.581], [7.317, 2.503, 16.873], [3.732, 5.208, 22.757], [8.981, 2.442, 20.994], [3.719, 8.217, 16.412], [3.732, 8.015, 22.809], [7.233, 2.765, 22.812], [8.88, 10.21, 18.804], [0.162, 9.07, 18.888], [6.996, 8.014, 14.843], [8.984, 9.163, 22.385], [0.234, 8.015, 22.808], [0.234, 10.458, 22.759], [1.404, 6.654, 13.851], [1.992, 5.076, 18.655], [1.75, 6.322, 17.046], [3.763, 6.682, 15.124], [8.904, 6.613, 17.183], [7.245, 9.082, 18.467], [3.759, 9.142, 18.411], [0.232, 5.208, 22.757], [1.984, 3.913, 22.383], [7.127, 7.826, 16.797], [3.645, 6.31, 19.206], [7.01, 3.991, 18.198], [7.233, 10.456, 22.759], [3.773, 1.097, 19.106], [5.205, 1.366, 13.206], [8.985, 5.167, 20.799], [0.188, 3.875, 18.907], [1.984, 10.416, 20.802], [5.484, 5.167, 20.801], [5.484, 2.442, 20.996], [9.219, 3.664, 16.851], [5.484, 3.914, 22.384], [7.233, 6.578, 21.283], [1.851, 3.681, 17.017], [7.734, 0.664, 15.346], [3.954, 3.977, 18.39], [1.984, 2.442, 20.994], [8.954, 1.179, 17.356], [3.733, 2.766, 22.81], [3.733, 1.327, 21.285], [5.454, 5.401, 18.7], [7.234, 8.015, 22.811], [1.982, 5.167, 20.8], [1.983, 9.163, 22.384], [7.214, 1.028, 19.178], [0.22, 6.378, 19.1], [0.232, 6.577, 21.282], [5.484, 9.164, 22.385], [0.232, 1.327, 21.284], [1.983, 7.694, 20.992], [3.733, 10.457, 22.76], [5.516, 9.349, 16.553], [0.282, 1.109, 19.12], [2.037, 10.212, 18.627], [2.075, 1.163, 17.194], [7.232, 1.328, 21.285], [3.733, 6.578, 21.283], [5.474, 10.402, 18.521], [3.231, 9.272, 14.761], [3.968, 3.303, 15.374], [2.891, 1.571, 11.741], [2.382, 4.983, 15.202], [5.512, 1.515, 17.123], [7.105, 3.419, 15.17], [0.076, 0.937, 15.557], [0.414, 4.338, 14.271], [6.222, 10.037, 14.212], [4.194, 5.261, 11.473], [7.85, 7.149, 13.322], [8.954, 4.253, 14.928], [3.046, 7.667, 13.571], [9.179, 6.102, 14.25], [7.284, 6.283, 19.221], [5.461, 3.145, 14.044], [1.359, 10.067, 14.824]]}, "structure_after_r2SCAN": {"cell_angstrom": [10.5, 10.5, 28.0], "elements": "O Si Si O O O Si O O O O Si O Si Si O Si Si O O O Si Si O O O O O O O O O Si O O O Si Si O O O Si O O O O Si O Si O Si O O O O Si O O Si Si O O Si Si O O Si O Si O O O Hf O O Hf O O Hf O O O Hf Hf Hf O O Hf O O Hf O O Hf O O O Hf O O O O O O Hf Hf O O O O O O O O O O O Hf Hf O O O O O O Hf Hf O O Hf O O Hf Hf Hf O O O O Hf O Hf Hf Hf O O O Y O O O O Y Mg Mg Mg Mg O O Mg Mg", "tags": "11011110011110101111101110110111100101000000001100000110011111001001000012212211222112212211122211111112211121121222122111212212221122222111122111111111111111111", "positions_angstrom": [[1.715, 2.83, 9.653], [1.756, 8.068, 9.323], [0.545, 3.571, 8.788], [10.321, 5.757, 11.768], [10.073, 4.185, 9.925], [8.35, 3.575, 11.982], [4.294, 0.905, 11.826], [4.433, 6.752, 5.202], [5.133, 9.379, 5.698], [9.519, 10.09, 10.882], [4.814, 5.47, 9.476], [9.789, 6.96, 10.861], [9.296, 9.167, 16.232], [8.955, 9.348, 6.838], [4.072, 8.666, 10.913], [5.259, 4.156, 5.258], [-0.127, 5.799, 13.407], [8.903, 9.51, 12.287], [1.604, 8.772, 16.424], [5.032, 1.001, 10.368], [6.946, 5.983, 11.74], [8.358, 6.497, 8.092], [9.14, 0.022, 15.204], [5.568, 3.912, 12.128], [2.612, 4.204, 11.933], [4.256, 7.725, 7.639], [8.832, 6.612, 9.619], [9.076, 7.896, 11.989], [6.817, 6.023, 8.015], [4.164, 9.768, 12.103], [-0.67, 9.834, 13.609], [7.357, 9.605, 12.553], [5.769, 10.409, 9.411], [9.848, 2.943, 7.814], [9.446, 10.3, 8.052], [3.883, 7.254, 11.658], [4.066, 5.213, 5.636], [1.917, 2.88, 11.317], [5.896, 3.523, 7.668], [5.955, 1.586, 5.742], [10.474, 4.151, 5.525], [6.244, 3.152, 6.122], [1.408, 8.662, 7.875], [2.59, 8.597, 5.634], [10.284, 9.016, 5.913], [8.441, 7.936, 7.412], [6.974, 4.423, 11.513], [9.068, 1.85, 10.008], [6.064, 0.06, 6.356], [7.864, 3.404, 5.935], [1.165, 8.214, 6.342], [2.559, 4.74, 5.188], [1.379, 4.453, 7.691], [7.349, 10.474, 9.518], [0.374, 2.601, 11.838], [1.242, 4.994, 6.14], [0.971, 6.608, 6.171], [2.5, 6.611, 9.198], [9.555, 3.052, 10.992], [8.906, 0.307, 9.56], [5.33, 8.909, 9.92], [6.986, 4.086, 9.902], [9.262, 3.897, 6.6], [3.867, 6.323, 8.428], [2.742, 9.086, 10.075], [5.434, 0.229, 7.856], [4.122, 8.143, 6.041], [0.493, 7.821, 10.244], [6.134, 4.733, 8.729], [9.126, 5.378, 7.242], [7.634, 10.082, 6.199], [3.843, 5.244, 7.235], [3.515, 2.221, 16.722], [5.338, 7.528, 20.488], [5.336, 10.251, 20.295], [0.149, 2.231, 17.042], [8.837, 7.527, 20.487], [7.089, 5.041, 22.25], [0.097, 7.479, 16.992], [5.258, 6.445, 16.729], [8.84, 10.25, 20.295], [0.087, 2.6, 22.3], [8.837, 3.748, 21.876], [8.8, 4.854, 18.105], [7.223, 2.188, 16.532], [3.586, 5.042, 22.25], [8.835, 2.277, 20.487], [3.558, 7.851, 16.117], [3.586, 7.85, 22.302], [7.087, 2.6, 22.305], [8.844, 10.038, 18.257], [0.06, 8.836, 18.477], [6.853, 7.897, 14.669], [8.839, 8.997, 21.878], [0.088, 7.849, 22.301], [0.088, 10.292, 22.252], [1.06, 6.812, 13.805], [1.867, 4.87, 18.185], [1.744, 6.187, 16.617], [3.632, 6.47, 14.623], [8.79, 6.444, 16.754], [7.16, 8.909, 18.049], [3.596, 8.904, 18.1], [0.086, 5.042, 22.25], [1.838, 3.747, 21.876], [6.938, 7.512, 16.588], [3.511, 6.097, 18.72], [6.89, 3.756, 17.825], [7.087, 10.29, 22.252], [3.6, 0.917, 18.597], [5.131, 1.269, 13.132], [8.839, 5.001, 20.292], [0.067, 3.688, 18.471], [1.838, 10.25, 20.295], [5.338, 5.002, 20.294], [5.338, 2.276, 20.489], [9.086, 3.509, 16.46], [5.338, 3.748, 21.877], [7.087, 6.412, 20.776], [1.735, 3.474, 16.566], [7.573, 0.47, 14.976], [3.789, 3.714, 18.006], [1.838, 2.276, 20.487], [8.903, 1.001, 16.848], [3.587, 2.6, 22.302], [3.587, 1.161, 20.778], [5.302, 5.099, 18.23], [7.088, 7.849, 22.304], [1.836, 5.001, 20.293], [1.838, 8.997, 21.877], [7.063, 0.896, 18.626], [0.103, 6.174, 18.6], [0.086, 6.412, 20.775], [5.338, 8.998, 21.878], [0.086, 1.161, 20.777], [1.837, 7.528, 20.485], [3.587, 10.291, 22.253], [5.313, 9.058, 16.313], [0.189, 0.911, 18.614], [1.918, 9.998, 18.176], [1.976, 0.864, 16.586], [7.086, 1.162, 20.778], [3.587, 6.412, 20.776], [5.335, 10.194, 18.082], [3.234, 9.119, 14.542], [3.852, 3.174, 15.011], [2.831, 1.582, 11.725], [2.305, 4.756, 14.715], [5.346, 1.255, 16.598], [6.996, 3.246, 14.898], [-0.052, 0.984, 15.069], [0.243, 4.346, 14.052], [5.853, 9.862, 14.18], [4.241, 5.282, 11.532], [7.582, 7.113, 13.118], [8.765, 4.066, 14.552], [2.79, 7.61, 13.316], [8.88, 5.966, 13.981], [7.086, 6.147, 18.663], [5.404, 3.026, 13.849], [1.421, 10.089, 14.838]]}, "run_times": ["melt and quench of 2 cells with the learned potential PET-MAD, 64 runs (161 atoms): 2,203 to 5,291 s each on 4 vCPUs (AMD EPYC, Intel Xeon).", "r²SCAN relaxation, 128 runs (161 atoms): 107 to 1,640 s each on 16 vCPUs (AMD EPYC, Intel Xeon).", "HSE06 single point, 4 runs (161 atoms): 355 to 599 s each on 16 vCPUs (AMD EPYC)."]}